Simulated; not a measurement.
{"property": "hyperfine couplings of a paramagnetic defect, as ESR and ENDOR would see them", "host": "wurtzite GaN", "formula": "GaN", "defect": "Cd on a site of Ga next to Mg on a site of Ga", "symbol": "Cd_Ga–Mg_Ga", "charge": 0, "spin_S": "1", "method": "Every coupling is calculated by DFT, and not measured, in the plane-wave PAW program VASP 6.6.1 (a patched build), with the tensors as in Szász, Hornos, Marsman and Gali (Phys. Rev. B 88, 075202). Each is under its method's name: the screened hybrid HSE06; DD-PBE0, an unscreened hybrid with a share of 1/ε∞ = 0.184 of exact exchange (with ε∞ from r²SCAN in our DFT code); the meta-GGA r²SCAN; or the GGA PBEsol. With less exact exchange a trapped carrier tends to spread further. The cell has 156 sites, on r²SCAN's lattice from our DFT code, with the Γ point alone, a cutoff of 405 eV and the PAW files Cd_GW, Ga_d_GW, Mg_pv and N. The starting structure and the spin came from an earlier search over sites, shapes and spins, in r²SCAN and HSE06 in our DFT code. HSE06 relaxed it at that spin, aiming at forces under 0.05 eV/Å. Each method was then made self-consistent at that one structure and spin, from HSE06's orbitals. To show the one k-point's error, which is probably smaller in the hybrids, PBEsol was also run on a 2×2×2 Monkhorst–Pack mesh. The contact term includes VASP's perturbative term for the core's polarisation at N, which VASP finds with a GGA's potential in every method. It leaves out the frozen core's polarisation at Cd, Ga and Mg. No zero-field splitting is given, since this method can't give one for spins on heavier atoms or on separate anions. The calculation is scalar-relativistic, with no spin–orbit coupling, and so has no g shift and no orbital term. It has no vibrations either. Nuclear spins, moments and abundances are from EasySpin's table, after Stone (IAEA INDC(NDS)-0658 and 0650).", "lab_check": "For nuclei other than transition-metal guests' own, the method passed its check against 73 measured couplings of 45 centres: HSE06's median error in a coupling's size was 7%, with 65 within 30%. DD-PBE0's was 7%, r²SCAN's 10% and PBEsol's 19%. HSE06's median error in 16 measured quadrupole couplings' sizes was 8%, and 58 of 71 centres had the point group of their source's model. Signs weren't checked, and many of the measured values were read from abstracts or from others' tables. Another 8 measured centres have no finished calculation.", "known_error": "In tests in HSE06 on a few centres, the largest coupling of the atom with the most spin changed by up to 7% in a cell twice as large (5 centres, in SiC, AlN, Si₃N₄ and HfO₂), by up to 3% with a higher cutoff and finer grids (9 centres), and by under 1% when relaxed further (10). In the first two of those tests, weaker couplings changed by up to 11% and 6%. All of those were at the Γ point. For five more centres in smaller cells of InGaZnO₄, In₂O₃ and ZnO, three of them at a mean-value point, the higher cutoff and finer grids changed none by over 4%. In narrower gaps the spin reaches further, and the errors are larger: for Se⁺ in Si, in PBEsol, 512 sites on a mesh changed the nearest Si's coupling by about 20%, and a weaker one by over a factor of two. Each PAW file was tested on a few small radicals or free ions, against all-electron X2C in PySCF in the same functional, with the coupling's operator by our own code. Each isotope below has VASP's error in a for the worst test with s-like spin, and for the worst with pure p or d spin, whose a comes from polarisation alone, where there was such a test. Those errors are percentages of the all-electron HSE06 value, and a positive one lies on the side away from zero. With p or d spin, much of r²SCAN's and PBEsol's difference from HSE06 in a is this error in the core's treatment, so b and the atoms' spins compare the functionals more fairly. The field gradients weren't tested in that way. Quadrupole couplings of B, Zn, Ga, Ge and In may be somewhat off. Searching 61 defects again, with three times the random moves, found a lower state at 7 of their 183 stable charges (4%).", "definitions": "Couplings are for H = S·A·I, with the state's whole spin S, and include the sign of the isotope's magnetic moment. The isotropic part a is the contact term. The axial part b is half of the dipolar principal value of largest size, so an axial tensor has a + 2b along its axis and a − b across it. At g = 2, 28.0 MHz splits a line by 1 mT. Vzz is the electric field gradient's principal value of largest size, and η is |Vxx − Vyy|/|Vzz|. In the methods other than HSE06, b and Vzz are from the principal values whose axes lie nearest to HSE06's. An atom's spin is the net spin, in electrons, of all the space that is nearer to it than to any other atom, so a vacancy's is shared among its neighbours. The parts by angular momentum are those within its PAW sphere, which misses much of a diffuse orbital and can take in some of a neighbour's. Places are in Å from the defect's middle. They and the axes are in the Cartesian frame of the primitive cell below. A small v is a vacancy.", "notes": ["In PBEsol on the mesh a level is partly filled, or a filled one lies above an empty one, so there the state isn't a gapped ground state at this spin."], "structure_in_HSE06": {"in_words": "One Mg lies on a 4-fold site of Ga, with 4 N at 2.02 to 2.06 Å. One Cd lies on a 4-fold site of Ga, with 4 N at 2.12 to 2.21 Å. Those two atoms are 3.27 Å apart.", "atoms_as_element_x_y_z_spin": ["Mg 0.84 0.48 1.32 0.00", "Cd -0.84 -0.48 -1.32 0.08", "N 2.45 -0.53 0.65 0.00", "N 0.77 2.39 0.65 0.00", "N 0.76 0.44 3.35 0.06", "N -0.91 -0.52 0.89 0.66", "N -2.57 0.56 -1.96 0.13", "N -0.80 -2.51 -1.96 0.13", "N 0.98 0.57 -1.98 0.48"]}, "spin_on_all_atoms_by_element": {"HSE06": {"Cd": 0.08, "Ga": -0.06, "Mg": 0.0, "N": 1.97}, "DD-PBE0": {"Cd": 0.08, "Ga": -0.05, "Mg": 0.0, "N": 1.97}, "r²SCAN": {"Cd": 0.07, "Ga": -0.05, "Mg": 0.0, "N": 1.98}, "PBEsol": {"Cd": 0.07, "Ga": 0.01, "Mg": 0.01, "N": 1.91}, "PBEsol on the mesh": {"Cd": 0.08, "Ga": 0.02, "Mg": 0.01, "N": 1.89}}, "isotopes": {"¹¹¹Cd": {"I": "1/2", "γ/2π_MHz/T": -9.069, "natural_abundance_percent": 12.8, "tests_on_radicals": {"with s-like spin": {"all_electron_a_in_HSE06_MHz": -3658, "VASP's_error_percent": {"HSE06": -2, "r²SCAN": -4, "PBEsol": 2}}, "VASP's_error_in_b_in_HSE06_percent": 3}}, "²⁵Mg": {"I": "5/2", "γ/2π_MHz/T": -2.608, "Q_barn": 0.199, "natural_abundance_percent": 10.0, "tests_on_radicals": {"with s-like spin": {"all_electron_a_in_HSE06_MHz": -177, "VASP's_error_percent": {"HSE06": 0, "r²SCAN": -6, "PBEsol": 0}}, "VASP's_error_in_b_in_HSE06_percent": 1}}, "⁶⁹Ga": {"I": "3/2", "γ/2π_MHz/T": 10.248, "Q_barn": 0.171, "natural_abundance_percent": 60.108, "tests_on_radicals": {"with s-like spin": {"all_electron_a_in_HSE06_MHz": 1783, "VASP's_error_percent": {"HSE06": -1, "r²SCAN": -3, "PBEsol": 0}}, "with pure p spin": {"all_electron_a_in_HSE06_MHz": -310, "VASP's_error_percent": {"HSE06": 22, "r²SCAN": 31, "PBEsol": 5}}, "VASP's_error_in_b_in_HSE06_percent": -2}}, "¹⁴N": {"I": "1", "γ/2π_MHz/T": 3.078, "Q_barn": 0.02044, "natural_abundance_percent": 99.632, "tests_on_radicals": {"with s-like spin": {"all_electron_a_in_HSE06_MHz": 127, "VASP's_error_percent": {"HSE06": 2, "r²SCAN": 13, "PBEsol": 5}}, "with pure p spin": {"all_electron_a_in_HSE06_MHz": 26.2, "VASP's_error_percent": {"HSE06": 6, "r²SCAN": 67, "PBEsol": 22}}, "VASP's_error_in_b_in_HSE06_percent": 3}}}, "about_the_shells": "No symmetry was imposed on the runs. The approximate point group has those of the crystal's operations that keep the nearby atoms within 0.07 Å (0.2 Å in a flexible network, if its bonds match), and the main spins and their couplings within 15%, in HSE06 or on a mesh if one was run. Spins and tensors are averaged over it, since the supercell and its k-point often have less symmetry than the defect. Where they split like nuclei by more than that, the group found is too low. A shell is the nuclei of one element that lie about as far from the defect's middle and whose principal values match within about 5% of the largest, by symmetry or by chance. Its values are their mean, and its place, neighbours and axis are those of one of them. Only the defect's own atoms, those with the most spin and the most strongly coupled are given, and none that lies nearly as close to the defect's image in the next cell. The values are for one frozen structure, whose spin can be gathered on fewer atoms than ESR finds. A real centre that hops or tunnels between like distortions shows their average, and one on another of the host's sites may differ.", "approximate_point_group": "Cs", "shells": [{"nucleus": "¹¹¹Cd", "count": 1, "role": "the defect's own", "place_Å": "-0.84 -0.48 -1.32", "from_the_nearest_atom_with_the_most_spin_Å": 2.21, "neighbours": "4 N at 2.12 to 2.21 Å", "spin_on_each_atom": {"HSE06": 0.081, "DD-PBE0": 0.08, "r²SCAN": 0.072, "PBEsol": 0.073, "PBEsol on the mesh": 0.082}, "spin_in_its_sphere_in_HSE06": {"s": -0.034, "p": 0.059, "d": 0.076, "f": 0.006}, "isotropic_a_MHz": {"HSE06": 461, "DD-PBE0": 392, "r²SCAN": 293, "PBEsol": 149, "PBEsol on the mesh": 163}, "axial_b_MHz": {"HSE06": 22.4, "DD-PBE0": 20.1, "r²SCAN": 15.5, "PBEsol": 12.4, "PBEsol on the mesh": 11.2}, "principal_values_in_HSE06_MHz": [506, 459, 419]}, {"nucleus": "²⁵Mg", "count": 1, "role": "the defect's own", "place_Å": "0.84 0.48 1.32", "from_the_nearest_atom_with_the_most_spin_Å": 2.06, "neighbours": "4 N at 2.02 to 2.06 Å", "spin_on_each_atom": {"HSE06": 0.001, "DD-PBE0": 0.001, "r²SCAN": 0.001, "PBEsol": 0.005, "PBEsol on the mesh": 0.007}, "spin_in_its_sphere_in_HSE06": {"s": -0.002, "d": 0.002}, "isotropic_a_MHz": {"HSE06": 2.32, "DD-PBE0": 2.31, "r²SCAN": 2.04, "PBEsol": 1.62, "PBEsol on the mesh": 1.82}, "axial_b_MHz": {"HSE06": -0.31, "DD-PBE0": -0.29, "r²SCAN": -0.24, "PBEsol": -0.26, "PBEsol on the mesh": -0.28}, "principal_values_in_HSE06_MHz": [2.65, 2.61, 1.7], "axis_of_b_in_HSE06": "0.85 0.49 0.20", "quadrupole_coupling_eQVzz/h_MHz": {"HSE06": 7.44, "DD-PBE0": 7.15, "r²SCAN": 6.67, "PBEsol": 6.16, "PBEsol on the mesh": 6.39}, "η_in_HSE06": 0.23}, {"nucleus": "⁶⁹Ga", "count": 2, "place_Å": "-0.84 -2.38 1.35", "from_the_nearest_atom_with_the_most_spin_Å": 1.92, "neighbours": "4 N at 1.92 to 1.94 Å", "spin_on_each_atom": {"HSE06": -0.006, "DD-PBE0": -0.005, "r²SCAN": -0.005, "PBEsol": 0.0, "PBEsol on the mesh": 0.0}, "spin_in_its_sphere_in_HSE06": {"s": -0.006, "p": -0.01, "d": 0.009}, "isotropic_a_MHz": {"HSE06": -50.1, "DD-PBE0": -48.4, "r²SCAN": -50.5, "PBEsol": -35.2, "PBEsol on the mesh": -35.7}, "axial_b_MHz": {"HSE06": -0.59, "DD-PBE0": -0.67, "r²SCAN": -0.66, "PBEsol": -0.86, "PBEsol on the mesh": -0.87}, "principal_values_in_HSE06_MHz": [-51.3, -49.9, -49.2], "axis_of_b_in_HSE06": "0.85 -0.52 -0.09", "quadrupole_coupling_eQVzz/h_MHz": {"HSE06": 8.06, "DD-PBE0": 7.76, "r²SCAN": 7.24, "PBEsol": 6.73, "PBEsol on the mesh": 6.77}, "η_in_HSE06": 0.47}, {"nucleus": "⁶⁹Ga", "count": 2, "place_Å": "2.44 -0.51 -1.25", "from_the_nearest_atom_with_the_most_spin_Å": 3.98, "neighbours": "4 N at 1.90 to 1.95 Å", "spin_on_each_atom": {"HSE06": -0.006, "DD-PBE0": -0.004, "r²SCAN": -0.004, "PBEsol": 0.0, "PBEsol on the mesh": 0.001}, "spin_in_its_sphere_in_HSE06": {"s": -0.005, "p": -0.008, "d": 0.009}, "isotropic_a_MHz": {"HSE06": -46.4, "DD-PBE0": -40.7, "r²SCAN": -35.3, "PBEsol": -22.8, "PBEsol on the mesh": -23.0}, "axial_b_MHz": {"HSE06": 1.15, "DD-PBE0": 1.15, "r²SCAN": 1.0, "PBEsol": 0.83, "PBEsol on the mesh": 0.76}, "principal_values_in_HSE06_MHz": [-47.7, -47.3, -44.1], "axis_of_b_in_HSE06": "0.99 0.03 -0.14", "quadrupole_coupling_eQVzz/h_MHz": {"HSE06": 16.8, "DD-PBE0": 15.5, "r²SCAN": 13.3, "PBEsol": 12.3, "PBEsol on the mesh": 12.4}, "η_in_HSE06": 0.82}, {"nucleus": "⁶⁹Ga", "count": 1, "place_Å": "0.80 0.46 -3.92", "from_the_nearest_atom_with_the_most_spin_Å": 5.2, "neighbours": "4 N at 1.93 to 1.96 Å", "spin_on_each_atom": {"HSE06": -0.004, "DD-PBE0": -0.003, "r²SCAN": -0.002, "PBEsol": 0.002, "PBEsol on the mesh": 0.002}, "spin_in_its_sphere_in_HSE06": {"s": -0.005, "p": -0.007, "d": 0.009}, "isotropic_a_MHz": {"HSE06": -42.4, "DD-PBE0": -37.8, "r²SCAN": -33.3, "PBEsol": -21.3, "PBEsol on the mesh": -19.2}, "axial_b_MHz": {"HSE06": 0.93, "DD-PBE0": 0.96, "r²SCAN": 0.96, "PBEsol": 1.17, "PBEsol on the mesh": 0.95}, "principal_values_in_HSE06_MHz": [-43.4, -43.2, -40.5], "axis_of_b_in_HSE06": "0.58 0.33 0.75", "quadrupole_coupling_eQVzz/h_MHz": {"HSE06": 11.0, "DD-PBE0": 9.52, "r²SCAN": 7.48, "PBEsol": 6.75, "PBEsol on the mesh": 7.08}, "η_in_HSE06": 0.42}, {"nucleus": "¹⁴N", "count": 1, "role": "the one with the most spin in HSE06", "place_Å": "-0.91 -0.52 0.89", "neighbours": "2 Ga at 1.92 Å, 1 Mg at 2.06 Å and 1 Cd at 2.21 Å", "spin_on_each_atom": {"HSE06": 0.655, "DD-PBE0": 0.614, "r²SCAN": 0.546, "PBEsol": 0.421, "PBEsol on the mesh": 0.454}, "spin_in_its_sphere_in_HSE06": {"s": 0.015, "p": 0.439}, "isotropic_a_MHz": {"HSE06": 9.28, "DD-PBE0": 8.08, "r²SCAN": 16.5, "PBEsol": 5.3, "PBEsol on the mesh": 5.67}, "core's_part_of_a_in_HSE06_MHz": -16.0, "axial_b_MHz": {"HSE06": 14.2, "DD-PBE0": 13.0, "r²SCAN": 11.2, "PBEsol": 7.03, "PBEsol on the mesh": 8.09}, "principal_values_in_HSE06_MHz": [37.6, -6.51, -3.24], "axis_of_b_in_HSE06": "0.22 0.13 0.97", "quadrupole_coupling_eQVzz/h_MHz": {"HSE06": 4.7, "DD-PBE0": 4.28, "r²SCAN": 3.49, "PBEsol": 2.15, "PBEsol on the mesh": 2.47}, "η_in_HSE06": 0.36}, {"nucleus": "¹⁴N", "count": 1, "place_Å": "0.98 0.57 -1.98", "from_the_nearest_atom_with_the_most_spin_Å": 3.61, "neighbours": "3 Ga at 1.95 to 1.96 Å and 1 Cd at 2.21 Å", "spin_on_each_atom": {"HSE06": 0.481, "DD-PBE0": 0.403, "r²SCAN": 0.292, "PBEsol": 0.23, "PBEsol on the mesh": 0.232}, "spin_in_its_sphere_in_HSE06": {"s": 0.012, "p": 0.328}, "isotropic_a_MHz": {"HSE06": 8.18, "DD-PBE0": 6.33, "r²SCAN": 8.96, "PBEsol": 3.1, "PBEsol on the mesh": 3.01}, "core's_part_of_a_in_HSE06_MHz": -12.1, "axial_b_MHz": {"HSE06": 11.4, "DD-PBE0": 9.45, "r²SCAN": 6.54, "PBEsol": 4.63, "PBEsol on the mesh": 4.3}, "principal_values_in_HSE06_MHz": [30.9, -3.65, -2.73], "axis_of_b_in_HSE06": "0.83 0.48 -0.28", "quadrupole_coupling_eQVzz/h_MHz": {"HSE06": 3.26, "DD-PBE0": 2.53, "r²SCAN": 1.34, "PBEsol": 0.77, "PBEsol on the mesh": 0.67}, "η_in_HSE06": 0.1}, {"nucleus": "⁶⁹Ga", "count": 2, "place_Å": "-2.43 -3.27 -1.28", "from_the_nearest_atom_with_the_most_spin_Å": 3.82, "neighbours": "4 N at 1.92 to 1.95 Å", "spin_on_each_atom": {"HSE06": 0.0, "DD-PBE0": 0.0, "r²SCAN": 0.0, "PBEsol": 0.002, "PBEsol on the mesh": 0.002}, "spin_in_its_sphere_in_HSE06": {"s": -0.002, "d": 0.004}, "isotropic_a_MHz": {"HSE06": -17.9, "DD-PBE0": -17.9, "r²SCAN": -18.9, "PBEsol": -12.6, "PBEsol on the mesh": -13.6}, "axial_b_MHz": {"HSE06": 1.19, "DD-PBE0": 1.21, "r²SCAN": 1.04, "PBEsol": 1.02, "PBEsol on the mesh": 0.88}, "principal_values_in_HSE06_MHz": [-19.5, -18.6, -15.5], "axis_of_b_in_HSE06": "0.82 0.49 -0.31", "quadrupole_coupling_eQVzz/h_MHz": {"HSE06": -5.14, "DD-PBE0": -5.2, "r²SCAN": -5.41, "PBEsol": -5.64, "PBEsol on the mesh": -5.59}, "η_in_HSE06": 0.58}], "agreement_between_methods": {"about": "Each is against HSE06. The overlap is 1 − Σ|s − s′|/Σ(|s| + |s′|) over all atoms, and is 1 where their spins are the same. The counts and the mean are over the shells above that have a principal value of 5 MHz or more in HSE06, and the mean is of the changes' sizes, in the principal value whose axis lies nearest to that of HSE06's largest.", "DD-PBE0": {"overlap_of_the_atoms'_spins": 0.94, "shells_with_the_same_sign_of_a": "7 of 7", "same_strongest_shell": true, "mean_change_in_the_largest_principal_value_percent": 10}, "r²SCAN": {"overlap_of_the_atoms'_spins": 0.83, "shells_with_the_same_sign_of_a": "7 of 7", "same_strongest_shell": true, "mean_change_in_the_largest_principal_value_percent": 17}, "PBEsol": {"overlap_of_the_atoms'_spins": 0.72, "shells_with_the_same_sign_of_a": "7 of 7", "same_strongest_shell": true, "mean_change_in_the_largest_principal_value_percent": 47}}, "host_crystal": {"space_group": "P6_3mc", "primitive_cell_Å": ["3.1839 0.0000 0.0000", "-1.5920 2.7574 0.0000", "0.0000 0.0000 5.1846"], "supercell_matrix": [[3, -1, 1], [-2, -3, 2], [1, -2, -2]], "nearest_image_Å": 12.6}, "run_times": ["a rough start in PBEsol or PBEsol+U, an HSE06 relaxation, and the couplings in HSE06 and then in the three other methods, and in PBEsol on a mesh, in VASP (156 atoms): 8,953 s on 32 vCPUs (AMD EPYC)."]}